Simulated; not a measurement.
{"formula": "KSc2F7", "space_group": "Cmmm", "property": "point defect", "of": {"defect": "interstitial F"}, "method": {"name": "r²SCAN supercell at one k-point, searched from several starting structures in PBEsol, relaxed in VASP, given its energies by single points in our DFT code, corrected for its size, and set against HSE06's band edges", "program": "VASP 6.6.1 for the supercells' structures, with our DFT code for their energies, our DFT code for the band edges and the permittivity, and pydefect 0.10.1 for the correction", "known_error": "This sort of defect wasn't checked systematically, but donors' levels deeper than 0.1 eV were 0.4 eV from measured ones on average, and anion vacancies' 0.6 eV; formation energies were 0.5 eV off for Schottky and Frenkel pairs, nearly all in halides, and a like calculation of neutral oxygen vacancies was 0.8 eV off. All those tests but the oxygen vacancies' had VASP's energies for the supercells, and not our DFT code's. The cells weren't relaxed again in our DFT code, which would usually change the energies only slightly. A capture's relaxation and emission peak are more sensitive to that."}, "notes": ["Charges from +1 to −1 were calculated, in a supercell of 60 atoms whose images lie 10.2 Å apart. There, at one mean-value k-point, away from Γ, VASP relaxed nine defect structures with PBEsol, and then, with r²SCAN, the best at each charge that the defect held. A relaxation stops, often at its first step in the second functional, once it is predicted to gain under 4 meV more in the first or 8 meV in the second, and that gain is counted. One that runs out of steps may have up to 50 meV left. The size correction (after Kumagai and Oba) uses a static permittivity of 7.5 to 11.6 by axis.", "The remaining notes are on the crystal's structure and ground state.", "The gap of a halide in r²SCAN is typically 25 to 35% too narrow, by our tests."], "caution": "Some of these results are doubtful; see the notes after them.", "structure": {"cell": {"a": 6.525, "b": 10.59, "c": 4.043}, "sites": [["K", "2a", 0, 0, 0], ["Sc", "4j", 0, 0.3068, 0.5], ["F", "2c", 0.5, 0, 0.5], ["F", "4i", 0, 0.2968, 0], ["F", "8q", 0.1893, 0.1444, 0.5]], "relaxed_in": "r²SCAN", "starting_structure": "a calculated one from the Materials Project"}, "values": {"host_band_gap_eV": 8.34, "stable_charges": [1, 0, -1], "transition_levels": [{"charges": "+1/0", "above_valence_band_eV": 0.75, "below_conduction_band_eV": 7.59}, {"charges": "0/-1", "above_valence_band_eV": 2.14, "below_conduction_band_eV": 6.2}], "formation_energy_with_fermi_level_at_valence_band_top_eV": {"+1": 0.55, "0": 1.3, "-1": 3.44}, "formation_energy_with_fermi_level_in_mid_gap_eV": -0.73, "growth_for_these_energies": {"favours_the_defect": "most", "chemical_potentials_from_elements_at_0_K_eV": {"F": -1.09}, "in_equilibrium_with": ["F₂ gas at 1000 K and 1 bar"]}, "opposite_growth": {"chemical_potentials_from_elements_at_0_K_eV": {"F": -5.75}, "in_equilibrium_with": ["elemental Sc", "solid KScF₄ (structure by analogy)"], "adds_to_formation_energy_eV": 4.66}, "unpaired_electrons": {"+1": 0, "0": 1, "-1": 0}, "capture_of_a_carrier": {"charge_before": 0, "captures": "electron", "zero_phonon_line_eV": 6.2, "relaxation_energy_eV": 2.69, "mean_phonon_energy_meV": null, "huang_rhys_factor": null, "classical_barrier_to_nonradiative_capture_eV": null, "emission_peak_if_radiative_eV": 3.5, "emission_width_at_300_K_eV": 1.03}}, "ground_state": {"method": "r²SCAN", "program": "our DFT code", "energy_above_hull_meV_per_atom": 0, "magnetic_order": "none"}, "notes_on_the_results": {"notes": ["Aligned by the mean electrostatic potential, HSE06's valence-band top lies 1.03 eV below r²SCAN's, and its conduction-band bottom 0.73 eV above r²SCAN's, whose gap is 6.58 eV with the supercell's settings. Unless it is said below, a deep level stays put while those edges move, so its depth changes by that edge's shift.", "The formation energies and levels are from single points in our DFT code with r²SCAN, at the same k-point, on the structures that VASP relaxed: the perfect cell's and the defect's at charges of +1, 0 and −1. The elements' energies are our DFT code's too, as the chemical potentials are. The structures, the spins, the orbitals that decide which states count and the relaxation that follows a capture are VASP's. So are r²SCAN's own gap and band edges above, and the energy by which the perfect crystal traps a carrier, which therefore compares only roughly with the energies here.", "At a charge of −1, it has 2 Sc at 2.15 Å and 1 F at 2.31 Å, and one F atom has moved 1.0 Å away from it. At a charge of 0, with one unpaired electron and 94% of the atoms' spin on two F, it has 1 F at 1.92 Å and 2 Sc at 2.31 Å, and one F atom has moved 0.9 Å away from it. At a charge of +1, it has 2 F at 1.70 to 1.73 Å, and one F atom has moved 0.8 Å towards it.", "From its element at 0 K, whatever else that would form, it costs 1.09 eV less.", "At a charge of 0 the defect can capture an electron from the conduction-band bottom, which frees 6.20 eV. The atoms then move, and give 2.69 eV to phonons, so the emission peaks at 3.50 eV. Of that relaxation, 0.66 eV is the correction for the cell's size, mostly for the ions' polarisation beyond it. The motion and its forces are only those within the cell. By the forces that set off that motion, the phonons' mean energy is 58 meV, and so the Huang–Rhys factor is 47. That makes the band 0.93 eV wide at half its height in the cold, and 1.03 eV at 300 K. The two states' parabolas cross 1.1 eV up, which is the classical barrier to capture without light. Any error in HSE06's gap passes into these energies. The atoms' path between the two charges isn't known, so the phonons' energy, the Huang–Rhys factor and the barrier can't be trusted. The electron is taken from its band's edge, though by this method it first traps itself in this crystal, by 0.97 eV, which would lower the zero-phonon line by as much. In our tests in GaN, this method's emission peaks were 0.15 to 0.9 eV too low.", "F₂ is taken as no richer than at 1000 K and 1 bar, and all else is at 0 K. With the Fermi level less than 4.90 eV below the conduction-band bottom its energy is below zero, so it would form until it had pushed the Fermi level back.", "The level (+1/0) lies inside r²SCAN's own valence band, and would leave the gap if it moved with that edge to HSE06's. By this method, the last hole at a charge of +1 is bound hardly more deeply, if at all, than one that traps itself in the perfect crystal, which gains 1.97 eV with its self-interaction avoided. So it may belong or pass to the host, and that charge may not be stable. Each charge's spin was chosen at a k-point that splits degenerate levels, and in PBEsol unless another came close there, so a higher one may be the true one. Only its likeliest places were calculated, so a lower one may have been missed. Only the nearest neighbours are listed, so longer bonds may be left out. HSE06 often makes so wide a gap too narrow, by a few tenths of an eV or, in the widest, by over 2 eV, so levels may lie further from one edge or both than is given, and one just inside the true gap may be missed. The edges' error also passes into the formation energies of charged states, and of those with a shallow or localised carrier."]}, "run_times": {"this_property": ["Our DFT code, r²SCAN single point (10 atoms, 72 k-points): 8 s on 4 vCPUs (Intel Xeon).", "Our DFT code, HSE06 single point with band energies (10 atoms, 45 k-points, bands at 3 k-points): 15 s on 16 vCPUs (Intel Xeon).", "Our DFT code, r²SCAN single point with band energies (10 atoms, 175 k-points, bands at 4 k-points): 14 s on 4 vCPUs (Intel Xeon).", "Our DFT code, r²SCAN DFPT Γ-point phonons, permittivity and Born charges with their ground state (10 atoms, 72 k-points, further k-points of its own for the field's response): 17 s on 16 vCPUs (AMD EPYC).", "pydefect, finite-size charge corrections, 11 runs: 1 to 3 s each on 4 vCPUs (AMD EPYC), summing to 23 s.", "Our DFT code, r²SCAN single point, 4 runs (1 k-point): from 10 s (60 atoms) to 38 s (61 atoms, spin-polarised) on 4 vCPUs (Intel Xeon), summing to 87 s.", "Its runs, timed or not, include those on the perfect crystal, and any on an element, but not those behind its hull of competing phases."]}}